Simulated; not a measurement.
{"formula": "CaYPdGa", "space_group": "Amm2", "property": "electric field gradients and quadrupole couplings", "method": {"name": "r²SCAN", "program": "our DFT code", "known_error": "In our tests on 74 crystals, 83 quadrupole couplings of various elements lay typically 10% from the measured ones, and within 25% four times in five, though small ones can be far off."}, "notes": ["The gradients are for atoms at rest. Vzz is the tensor's principal value of largest size. A coupling is the size of eQVzz/h, for the isotope's tabulated quadrupole moment Q (Stone, IAEA, INDC(NDS)-0833, 2021).", "The gradient at Pd is what is left of large parts that cancel. In our repeats of gradients over 0.3 × 10²¹ V/m² that passed our other checks, our DFT code's and VASP's sizes differed by over a quarter at 3 of 36 sites of Pd and 12 of 55 of Pt."], "caution": "Some of these results are doubtful; see the notes after them.", "structure": {"cell": {"a": 4.416, "b": 3.872, "c": 11.087}, "sites": [["Ca", "2a", 0, 0, 0], ["Y", "2b", 0.5, 0, 0.2866], ["Pd", "2a", 0, 0, 0.7164], ["Ga", "2b", 0.5, 0, 0.5758]], "relaxed_in": "r²SCAN", "starting_structure": "a calculated one from the Alexandria database"}, "values": {"sites": {"Ca": {"Vzz_1e21_V_per_m2": -0.45, "asymmetry": 0.22, "isotope": "43Ca", "quadrupole_coupling_size_MHz": 0.445, "highest_NQR_line_MHz": 0.095}, "Y": {"Vzz_1e21_V_per_m2": -1.53, "asymmetry": 0.14}, "Pd": {"Vzz_1e21_V_per_m2": 11.5, "asymmetry": 0.63, "isotope": "105Pd", "quadrupole_coupling_size_MHz": 184, "highest_NQR_line_MHz": 51.7}, "Ga": {"Vzz_1e21_V_per_m2": 6.89, "asymmetry": 0.69, "Vzz_axis": "along b", "isotope": "69Ga", "quadrupole_coupling_size_MHz": 28.5, "highest_NQR_line_MHz": 15.3}}}, "ground_state": {"method": "r²SCAN", "program": "our DFT code", "energy_above_hull_meV_per_atom": 89, "magnetic_order": "none"}, "notes_on_the_results": {"notes": ["By Löwdin's projections, Ga's p orbital along the axis of Vzz holds 0.76 electrons, and the two across it 0.93 each on average. These counts move charge from anions to cations, so they compare only between sites with like neighbours, and to about 0.03 electron. In our tests an imbalance of under 0.2 electron followed the gradient poorly.", "At Ca, Y and Pd, a coarser mesh of k-points may change the gradient by up to a quarter, or by 0.04 × 10²¹ V/m² where it is small."]}, "run_times": {"this_property": ["Our DFT code, r²SCAN single point with electric field gradients, 2 runs (4 atoms): 25 s (4,200 k-points) and 52 s (10,584 k-points) on 16 vCPUs (AMD EPYC).", "Our DFT code, r²SCAN single point (4 atoms, 2,160 k-points): 44 s on 4 vCPUs (AMD EPYC).", "Together these used 23 vCPU-minutes."]}}